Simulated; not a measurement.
{"formula": "Cs2HgSe2", "space_group": "Pbam", "property": "the gap in a hybrid made for molecules, with unscreened exchange at long range", "method": {"name": "a long-range corrected hybrid, starting from the crystal as relaxed in r²SCAN+rVV10", "program": "dft", "settings": {"hybrid": "CAM-B3LYP"}, "run_in": "CAM-B3LYP", "as_run": ["The DFT code calculated the crystal as relaxed in r²SCAN+rVV10, with no atom moved, in CAM-B3LYP, which has 19% exact exchange at short range and 65% at long range, with parameters fitted to molecules."], "in_general": "CAM-B3LYP (Yanai et al., 2004) and LC-ωPBE (Vydrov and Scuseria, 2006) lack a crystal's screening. Spin–orbit coupling and zero-point motion are left out. Allowing for those, in our tests CAM-B3LYP's gaps were 1 to 3 eV too wide in semiconductors and main-group oxides, and LC-ωPBE's 4 to 5, reaching 5 and 7 with partly filled d shells. CAM-B3LYP was within about 1 eV in alkali halides and alkaline-earth fluorides. The DFT code gives the levels and the moments. Our own scripts find the band edges, taking levels between the k-mesh's points from a like hybrid of shorter range."}, "notes": ["The DFT code calculated the crystal as relaxed in r²SCAN+rVV10, with no atom moved, in CAM-B3LYP, which has 19% exact exchange at short range and 65% at long range, with parameters fitted to molecules."], "values": {"band_gap_by_CAM-B3LYP_in_eV": 5.51}, "structure": {"cell": {"a": 8.221, "b": 10.265, "c": 4.734}, "sites": [["Cs", "4g", 0.1057, 0.3314, 0], ["Hg", "2b", 0, 0, 0.5], ["Se", "4h", 0.2282, 0.5933, 0.5]], "relaxed_in": "r²SCAN+rVV10", "starting_structure": "a measured one from the Crystallography Open Database"}, "notes_on_the_results": {"notes": ["Band gap (CAM-B3LYP): 5.51 eV, indirect, from a point near k = (0.33, 0, 0) to Γ. At their nearest, the two edges' k-points lie 0.25 Å⁻¹ apart. The least direct gap is 5.54 eV, at Γ. r²SCAN+rVV10's own gap is 2.26 eV, and its least direct gap is 2.29 eV. Here k is in the reciprocal axes of the conventional cell."]}, "run_times": {"this_calculation": ["CAM-B3LYP single point (10 atoms, 45 k-points): 2.2 min on 16 vCPUs (Intel Xeon).", "The DFT code, double-range-separated hybrid single point with band energies (10 atoms, 45 k-points, bands at 10 k-points): 5.2 min on 16 vCPUs (Intel Xeon).", "Together these used 2.0 vCPU-hours."]}}